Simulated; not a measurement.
{"formula": "Zn2FeCr3O8", "space_group": "R-3m", "property": "a calculation that gave no result", "of": {"calculation": "magnetocrystalline anisotropy", "settings": {"functional": "r2SCAN", "self-consistent": false}}, "method": {"name": "magnetocrystalline anisotropy, for the crystal as relaxed in r²SCAN+U (U = 2.5 eV on Fe and 1 eV on Cr)", "program": "dft"}, "notes": ["The remaining notes are on the crystal's structure and ground state.", "In our tests on oxides, the gap in r²SCAN with a U missed measured ones by 0.5 eV on average, and was about as often too wide as too narrow.", "r²SCAN+U can choose the wrong magnetic order, or give one to a crystal that really has none."], "caution": "The crystal's structure or ground state is in some doubt; see the notes after the results.", "structure": {"cell": {"a": 5.903, "c": 14.512}, "sites": [["Zn", "6c", 0, 0, 0.3755], ["Fe", "3a", 0, 0, 0], ["Cr", "9d", 0.5, 0, 0.5], ["O", "6c", 0, 0, 0.239], ["O", "18h", 0.1529, 0.8471, 0.0883]], "relaxed_in": "r²SCAN+U (U = 2.5 eV on Fe and 1 eV on Cr)", "starting_structure": "a calculated one from the Materials Project"}, "ground_state": {"method": "r²SCAN+U", "program": "dft", "energy_above_hull_meV_per_atom": 1, "magnetic_order": "antiferromagnetic"}, "notes_on_the_results": {"notes": ["The anisotropy is not settled, since the spins' response to spin–orbit coupling comes out unstable. An unstable response may be the method's fault, or the calculated collinear order may be no minimum.", "The remaining notes are on the crystal's structure and ground state.", "In its magnetic order, a distortion strains the crystal by up to 0.2% and shifts atoms by up to 0.01 Å, which is averaged out in the structure that is given."]}, "run_times": {"this_calculation": ["r²SCAN single point with force-theorem magnetic anisotropy, stopped by an error, 3 runs (28 atoms, 32 k-points, spin-polarised): 90 s to 2.3 min each on 16 vCPUs (AMD EPYC), summing to 5.3 min."]}}